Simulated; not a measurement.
{"formula": "Mg2VO4", "space_group": "I4_1/amd", "property": "magnetic ordering temperature, exchange couplings and magnons", "method": {"name": "r²SCAN+U (U = 1 eV on V) fit to collinear orders' energies, with a classical Monte Carlo", "program": "The DFT code and UppASD 6.0.2", "known_error": "On oxides and fluorides with a U it was mostly too low, and came within a quarter of the measured ordering temperature for 7 of 9 in our first test but only 1 of 11 in a second, where it gave 0.1 to 2 times the measured one, and it was far too high for a ferromagnetic iodide."}, "notes": ["These values belong to the calculated collinear order, which may well not be the real one, and another order would have others.", "The couplings are from the energies of collinear orders, with the relaxed crystal held. 11 runs were made, in cells of up to 28 atoms. The k-meshes have 64 to 125 points.", "The Curie–Weiss temperature is much rougher than an ordering temperature, and can have the wrong sign where couplings compete.", "A coupling's neighbours are the number of such pairs that an atom of its first site has, on average.", "With the same couplings, quantum spins S would have mean-field and Curie–Weiss temperatures (S + 1)/S times as large as these classical ones.", "With a U the couplings and magnons may still be too strong. Classical spins order too low, which can hide that in the temperature.", "The remaining notes are on the crystal's structure and ground state.", "A real form can lie above another if it is made at high pressure or temperature. DFT can also misrank two forms, as r²SCAN puts rutile above anatase, and hcp Co above bcc.", "r²SCAN+U can choose the wrong magnetic order, or give one to a crystal that really has none.", "A U can give moments to a compound with one d electron that really has none, as it does the metal SrVO₃, and VO₂, whose ions really pair."], "caution": "The crystal's structure or ground state is in some doubt; see the notes after the results.", "structure": {"origin_choice": 2, "cell": {"a": 5.84, "c": 8.467}, "sites": [["Mg", "8c", 0, 0, 0], ["V", "4b", 0, 0.25, 0.375], ["O", "16h", 0, 0.0018, 0.2454]], "relaxed_in": "r²SCAN+U (U = 1 eV on V)", "starting_structure": "a calculated one from the Materials Project"}, "values": {"curie_temperature_K": 3.0, "mean_field_temperature_K": 4.0, "curie_weiss_temperature_K": 4.0, "model_keeps_the_order": true, "magnon_bandwidth_meV": 4.5, "spin_wave_stiffness_meV_Å2": 6.8, "exchange_stiffness_pJ_per_m": 0.04, "mean_spins_with_what_they_induce_μB": {"V": 1.0}, "chief_couplings": [{"pair": "V–V", "distance_Å": 3.61, "neighbours": 4, "J_meV": 0.1}, {"pair": "V–V", "distance_Å": 5.84, "neighbours": 4, "J_meV": -0.07}, {"pair": "V–V", "distance_Å": 5.91, "neighbours": 8, "J_meV": 0.12}, {"pair": "V–V", "distance_Å": 6.86, "neighbours": 8, "J_meV": -0.01}]}, "ground_state": {"method": "r²SCAN+U", "program": "dft", "energy_above_hull_meV_per_atom": 43, "magnetic_order": "ferromagnetic", "kind_of_order_is_decided_in_this_method": false}, "notes_on_the_results": {"notes": ["They are fitted to E = −Σ J e·e over pairs of unit vectors, so a positive J favours parallel spins. There are 4 couplings, out to 6.9 Å, which take in those of longer bonds. The fit misses the energies by 0.00 meV per spin, where those energies span 1.1 meV per spin.", "All of one atom's couplings add up to: V +1.04 meV.", "In the model this order is stable against every small turn, so no spiral, canting or other order lies lower.", "The magnons are from linear spin-wave theory without anisotropy. Their stiffness is the geometric mean of three principal values that run from 4.1 to 19 meV Å².", "The remaining notes are on the crystal's structure and ground state.", "Another structure of this formula, one built by analogy in space group Imma, lies 29 meV per atom below the crystal.", "The magnetic order is undecided, since the lowest states are too close to rank with confidence.", "The gap depends on the order: in r²SCAN+U and on the same k-points, another state, with opposed spins and no net moment, has a gap that is 0.11 eV wider."]}, "run_times": {"this_property": ["r²SCAN+U single point, 4 runs (spin-polarised): from 11 s (14 atoms, 5×5×5 k-mesh) to 37 s (28 atoms, 64 k-points) on 4 vCPUs (AMD EPYC), summing to 93 s.", "r²SCAN+U single point, 7 runs (28 atoms, spin-polarised): from 10 s (64 k-points) to 39 s (72 k-points) on 16 vCPUs, summing to 2.4 min.", "UppASD, classical Heisenberg Monte Carlo temperature scan with the model's ground state and spin waves (2 spins and 24 couplings per cell, supercells of some thousands of spins): 21 s on 16 vCPUs (AMD EPYC).", "Together these used 50 vCPU-minutes."]}}